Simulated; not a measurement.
{"material": "amorphous Si₈₈Ti₇Al₅ oxide", "nominal_atomic_percent": {"Al": 1.68, "O": 66.39, "Si": 29.58, "Ti": 2.35}, "how_its_cells_were_made": "The learned potential PET-MAD-S 1.6 cooled 6 melts of about 101 atoms (starting temperature 4400 to 4500 K) at 97 to 99 K/ps, with its pressure corrected to DFT's, to 45% of their starting temperature, and then to 300 K in a few ps. VASP, in r²SCAN+rVV10 without spin, then relaxed each glass's atoms and volume at 0 K. Springs kept the hot anions from pairing. So fast a quench leaves more disorder than a real glass has, and the composition may really crystallise or unmix.", "cell": "Number 1 of 6. One cell's values scatter about the glass's.", "atoms_in_the_cell": {"Al": 2, "O": 67, "Si": 30, "Ti": 2}, "structure": {"method": "A learned potential's quench, last relaxed in r²SCAN+rVV10 by our DFT code.", "cubic_cell_side_angstrom": 11.488, "positions_angstrom": {"Al": [[11.1, 8.22, 1.92], [7.39, 7.85, 4.89]], "O": [[6.48, 4.85, 11.03], [1.09, 5.27, 2.85], [3.08, 0.37, 10.35], [8.64, 6.77, 0.12], [7.44, 0.2, 4.01], [0.73, 1.17, 11.34], [2.43, 4.51, 4.91], [6.4, 10.43, 1.92], [1.01, 8.13, 0.94], [2.58, 1.96, 5.43], [5.83, 3.97, 4.53], [10.4, 6.7, 2.58], [5.01, 9.46, 6.85], [10.98, 4.89, 7.73], [3.04, 1.34, 1.27], [3.65, 3.03, 3.15], [11.35, 8.63, 6.13], [4.97, 3.04, 0.8], [11.35, 8.98, 3.49], [2.81, 2.53, 8.09], [0.33, 5.77, 9.89], [7.48, 8.02, 2.09], [2.22, 7.49, 10.06], [11.29, 3.15, 9.79], [4.87, 8.34, 2.32], [4.82, 3.41, 9.65], [9.21, 7.75, 4.68], [5.36, 10.61, 10.59], [7.42, 8.98, 11.18], [6.01, 5.18, 6.92], [7.8, 1.07, 1.5], [7.45, 10.34, 6.37], [6.92, 9.63, 8.77], [1.09, 2.75, 3.38], [7.04, 7.8, 6.7], [0.28, 3.49, 0.86], [3.33, 6.53, 3.39], [9.77, 8.97, 1.07], [9.56, 10.28, 4.9], [3.59, 0.19, 6.99], [5.31, 5.71, 1.98], [4.83, 2.65, 6.58], [8.43, 2.6, 4.1], [1.41, 7.01, 7.69], [7.03, 2.34, 10.77], [3.34, 6.92, 0.77], [2.41, 9.21, 6.54], [3.12, 9.45, 11.46], [7.34, 3.01, 6.5], [2.51, 2.92, 10.67], [7.92, 11.45, 10.54], [3.48, 9.81, 8.87], [2.71, 5.03, 9.01], [9.28, 4.75, 9.75], [10.71, 5.71, 5.19], [6.61, 9.19, 4.2], [5.39, 1.21, 2.65], [6.48, 6.53, 4.37], [8.88, 0.95, 6.07], [7.21, 6.54, 8.91], [10.29, 3.82, 2.78], [7.54, 4.02, 2.09], [1.58, 7.02, 5.08], [9.64, 1.91, 11.41], [9.87, 3.39, 6.08], [8.56, 5.25, 3.91], [8.62, 5.71, 6.78]], "Si": [[10.49, 8.99, 4.8], [9.81, 6.31, 3.97], [6.55, 9.37, 7.25], [6.78, 0.39, 2.54], [8.28, 11.17, 5.27], [8.4, 8.24, 0.75], [3.46, 1.81, 6.79], [3.21, 3.51, 9.33], [2.45, 3.03, 4.23], [10.03, 4.94, 6.46], [2.35, 8.01, 0.1], [8.12, 1.33, 11.42], [1.68, 6.31, 9.14], [2.06, 5.85, 4.07], [5.8, 3.39, 10.96], [8.75, 3.8, 3.09], [0.37, 3.86, 2.43], [2.34, 1.44, 11.3], [1.35, 7.96, 6.38], [3.77, 10.41, 10.34], [5.94, 3.73, 6.12], [4.22, 6.88, 2.1], [7.19, 6.2, 7.35], [8.62, 2.47, 5.69], [4.28, 2.14, 1.95], [6.9, 10.21, 10.3], [6.29, 8.99, 2.64], [3.56, 10.08, 7.29], [10.83, 4.62, 9.33], [11.18, 2.42, 11.24]], "Ti": [[7.9, 5.71, 10.39], [6.44, 5.14, 3.26]]}}, "density": {"method": "The volume that VASP's r²SCAN+rVV10 gave after the learned potential's quench.", "known_error": "It was 4% from the measured density (root mean square) in 45 oxide glasses and dense films.", "g_per_cm3": 2.26}, "thermal_conductivity": {"method": "Calculated by the harmonic theory of Allen and Feldman, in r²SCAN+rVV10 without spin, by our plane-wave PAW DFT code. That relaxed the cell's atoms again at its volume, to 0.003 eV/Å, and found its force constants by perturbation theory, at 500 eV and Γ. They were interpolated to 4×4×4 wavevectors, with the long-ranged forces of the Born charges. A mode's diffusivity sums its couplings to the others by the heat flux, and we gave that sum's delta function a Gaussian's standard deviation of 1.5 meV, which is four spacings of the lower half of the modes. The modes have Bose–Einstein statistics, and the structure is frozen at every temperature. Anharmonicity, the long free paths of sound waves, any electrons' heat and a film's interfaces are left out.", "known_error": "It usually reads low, and it failed its check on films. For about 55 bulk oxide glasses at room temperature, it gave a median 0.8 of the measured value, and 0.65 to 1.1 for eight in ten. About a quarter of those were measured as diffusivities, which we multiplied by our own heat capacities. For 19 oxide and nitride films the median was 0.8 too, but that range was 0.5 to 1.6, and it predicted the changes between one laboratory's films no better than assuming none. In–Zn and In–Ga–Zn oxides read 0.45 to 0.75, and no oxide of Hf or Zr could be checked. Other temperatures are nearly unchecked, and the cold values can be much lower still, as Si₃N₄'s was at 100 K.", "at_300_k_w_per_m_k": 0.972, "along_x_y_and_z_at_300_k_w_per_m_k": [1.03, 0.993, 0.895], "by_temperature_w_per_m_k": {"100 K": 0.481, "150 K": 0.674, "200 K": 0.807, "250 K": 0.902, "300 K": 0.972, "400 K": 1.07, "500 K": 1.13, "600 K": 1.17}}, "dielectric_response": {"method": "Perturbation theory in r²SCAN+rVV10 by our DFT code, on a shifted 2×2×2 mesh, with the ions' part from the harmonic modes at Γ. One soft mode can dominate that part in a cell.", "known_error": "These weren't themselves checked against measurements. In 356 oxide cells both constants were a median 2% above those of a method in VASP, whose static constant erred by about 25% against measured oxides. That one was 1.6 to 1.8 times too high for five of nine films with much La or Zr, and only 0.4 to 0.6 of the four highest measured constants, those of Nb₂O₅, SrTa₂O₆, LaLuO₃ and a bismuth borate.", "electronic_dielectric_constant": 2.23, "static_dielectric_constant": 4.26, "mean_born_charges_e": {"Al": 2.7, "O": -1.66, "Si": 3.3, "Ti": 3.55}}, "run_times": ["r²SCAN+rVV10 relaxation, perturbation theory with a field and Allen–Feldman sums in our DFT code (101 atoms): 507 s on 16 vCPUs (AMD EPYC)."]}